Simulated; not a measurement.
{"formula": "AgPO3", "space_group": "P2_1/c", "property": "point defect", "of": {"defect": "Cd on Ag's site"}, "method": {"name": "DD-RSH-CAM supercell at one k-point, with the atoms held where r²SCAN left them after a search in PBEsol, and corrected for its size", "program": "VASP 6.6.1, with our DFT code for the band gap and the permittivities, and pydefect 0.10.1 for the correction", "known_error": "Seventeen donors' levels were 0.19 eV from measured ones on average, but the six deeper than 0.1 eV were 0.4 off and the worst 1.7."}, "notes": ["Charges from +1 to −1 were calculated, in a supercell of 80 atoms whose images lie 10.4 Å apart. There, at one mean-value k-point, away from Γ, VASP relaxed eleven defect structures with PBEsol, and then, with r²SCAN, the best at each charge that the defect held. A relaxation stops, often at its first step in the second functional, once it is predicted to gain under 4 meV more in the first or 8 meV in the second, and that gain is counted. One that runs out of steps may have up to 50 meV left. The size correction (after Kumagai and Oba) uses a static permittivity of 7.1 to 10.5 by axis.", "VASP then ran DD-RSH-CAM on four of the defect's structures and on the perfect cell, with the atoms held. Those are the states that were stable in r²SCAN or might become so, and the hybrid hasn't tested any other charge. The valence-band top is the perfect cell's highest level, moved by r²SCAN's step from its k-point to the true top, and the gap of 6.0 eV is DD-RSH-CAM's by our DFT code. DD-RSH-CAM's share of exact exchange falls from 100% at short range to 32% at long range, which is the inverse of the crystal's electronic permittivity, and is half way between at 0.3 Å.", "Only the nearest neighbours are listed, so longer bonds may be left out.", "In our tests on nine oxides of Zn, Cd or main-group metals, DD-RSH-CAM's gap was always wider than the measured one, by 0.7 eV on average. So this gap may be too wide, and levels may lie nearer one edge or both than is given.", "The remaining notes are on the crystal's structure and ground state.", "A crystal with this formula and space group has been made, but this one began from another, predicted structure, and needn't have the same arrangement of atoms.", "r²SCAN puts Cu's and Ag's filled d levels too high, so such a compound's gap is typically 0.8 to 1.5 eV too narrow, and can close."], "caution": "Some of these results are doubtful; see the notes after them.", "values": {"host_band_gap_eV": 5.99, "stable_charges": [1, -1], "transition_levels": [{"charges": "+1/-1", "above_valence_band_eV": 4.96, "below_conduction_band_eV": 1.03}]}, "structure": {"cell": {"a": 5.825, "b": 4.278, "c": 11.272, "beta": 109.72}, "sites": [["Ag", "4e", 0.1685, 0.139, 0.4222], ["P", "4e", 0.3563, 0.6277, 0.6709], ["O", "4e", 0.1174, 0.4928, 0.6679], ["O", "4e", 0.4335, 0.6309, 0.2868], ["O", "4e", 0.3842, 0.7256, 0.0565]], "relaxed_in": "r²SCAN", "starting_structure": "a calculated one from the Alexandria database"}, "ground_state": {"method": "r²SCAN", "program": "our DFT code", "energy_above_hull_meV_per_atom": 14, "magnetic_order": "none"}, "notes_on_the_results": {"notes": ["As the Fermi level rises through the gap, the defect's charge goes from +1 to −1. (+1/−1) lies 4.96 eV above the valence-band top and 1.03 eV below the conduction-band bottom. It takes more than one electron at once (negative U), and there the charge 0 lies 0.16 eV higher.", "Counting from the valence-band top, the study from r²SCAN's energies, in HSE06's gap of 3.8 eV, has (+1/0) at 2.77 eV; (0/−1) unsettled at 3.67 eV. That puts (+1/0) 1.06 eV below HSE06's conduction-band bottom. That study's energy at a charge of 0 isn't plain r²SCAN's, whose self-interaction tends to spread a carrier. The trapped electron's energy is taken from its orbital, as calculated in the same structure without that carrier. Not all of that study's levels are settled.", "At a charge of +1, it has 5 O at 2.16 to 2.52 Å, where Ag had 3 O at 2.24 to 2.56 Å, and lies 0.6 Å off the site. At a charge of −1, it has 5 O at 2.49 to 3.00 Å and 1 Ag at 2.76 Å, where Ag had 5 O at 2.24 to 3.16 Å, and lies 0.3 Å off the site.", "With self-interaction taken out, the study in r²SCAN traps an electron 1.06 eV from the conduction-band bottom, at a charge of 0. Methods can differ by half an eV or more on such a carrier, even on one structure.", "The remaining notes are on the crystal's structure and ground state.", "The crystal's relaxation moved far from the starting structure.", "The crystal lies 14 meV per atom above another structure of this formula, a measured one (COD 2229539) in space group P2_1/c too but with its atoms arranged differently."]}, "run_times": {"this_property": ["Our DFT code, r²SCAN DFPT permittivity and Born charges with their ground state (20 atoms, 60 k-points, further k-points of its own for the field's response): 16 s on 16 vCPUs (AMD EPYC).", "Our DFT code, RPA@r²SCAN dielectric matrix at one q-point with its ground state (20 atoms, 4 k-points, 1,103 empty bands, 150 eV screening cutoff): 25 s on 16 vCPUs (AMD EPYC).", "Our DFT code, DD-RSH-CAM single point (20 atoms, 40 k-points): 84 s on 16 vCPUs (Intel Xeon).", "Our DFT code, r²SCAN single point (20 atoms, 36 k-points): 13 s on 4 vCPUs (Intel Xeon).", "Our DFT code, r²SCAN single point (20 atoms, 150 k-points): 10 s on 16 vCPUs (Intel Xeon).", "Our DFT code, HSE06 single point (20 atoms, 40 k-points): 70 s on 16 vCPUs (Intel Xeon).", "Our DFT code, r²SCAN single point with band energies (20 atoms, 80 k-points, bands at 4 k-points): 25 s on 4 vCPUs (Intel Xeon).", "Our DFT code, r²SCAN DFPT Γ-point phonons, permittivity and Born charges with their ground state (20 atoms, 60 k-points, further k-points of its own for the field's response): 87 s on 16 vCPUs (Intel Xeon).", "pydefect, finite-size charge corrections, 17 runs: 1 to 3 s each on 4 vCPUs, summing to 30 s.", "Its runs, timed or not, include those on the perfect crystal, and the semilocal search for the defect's structures."]}}